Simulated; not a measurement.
{"formula": "CrCo", "space_group": "Cm", "property": "magnetic ground state among collinear orders", "method": {"name": "r²SCAN", "program": "dft", "known_error": "On metals of V to Ni other than oxides and halides in our tests, it told rightly whether a magnet has a net moment or is an antiferromagnet in 82 of 96, made strong magnets' net moments 14% too large on average, and gave moments to 13 of 22 that have no magnetic order. Its competing phases and elements may have used any of our builds. Put on one zero, their energies agreed within 0.13 meV per atom in nine of ten, but about one magnetic run in fifty ended in another state."}, "notes": ["The moments are spins alone, and a site's is that within a sphere whose radius is about 0.4 of its atom's shortest bond.", "A label such as Cr1 counts that element's sites, in the structure's order.", "Moments that are too large can reverse the polarisation's sign, as they do in iron.", "r²SCAN puts the magnetic metals Cr, Fe and Co too low in energy beside many of their compounds, so one that has been made can seem unstable, most of all where that element is among its competing phases.", "In our tests r²SCAN made most magnetic metals' net moments too large, a few by over half. A weak moment can be several times too large, and even a large one may not be real."], "caution": "Some of these results are doubtful; see the notes after them.", "values": {"magnetic_order": "ferrimagnetic", "kind_of_order_is_decided_in_this_method": true, "net_moment_μB_per_formula_unit": 2.39, "magnetisation_T": 1.19, "site_moments_μB": {"Cr1": 2.07, "Cr2": 1.92, "Cr3": -1.81, "Co1": 1.72, "Co2": 1.69, "Co3": 1.84}, "spin_polarisation_at_fermi_level_percent": -16, "list_of_orders": [{"order": "the ground state's order (spins opposed in all of the Cr2–Cr3 pairs at 2.38 Å, none of the Co1–Co3 pairs at 2.42 Å, none of the Co2–Cr1 pairs at 2.45 Å and all of the Co3–Cr3 pairs at 2.47 Å)", "energy_meV_per_magnetic_atom": 0}, {"order": "spins opposed in all of the Cr2–Cr3 pairs at 2.38 Å, none of the Co1–Co3 pairs at 2.42 Å, none of the Co2–Cr1 pairs at 2.45 Å and none of the Co3–Cr3 pairs at 2.47 Å", "energy_meV_per_magnetic_atom": 11.2}, {"order": "spins opposed in all of the Cr2–Cr3 pairs at 2.38 Å, none of the Co1–Co3 pairs at 2.42 Å, all of the Co2–Cr1 pairs at 2.45 Å and none of the Co3–Cr3 pairs at 2.47 Å (1.2 to 1.9 μB on Cr)", "energy_meV_per_magnetic_atom": 33}]}, "structure": {"cell": {"a": 9.063, "b": 2.873, "c": 5.687, "beta": 108.55}, "sites": [["Cr", "2a", 0, 0, 0], ["Cr", "2a", -0.0061, 0, 0.4965], ["Cr", "2a", 0.3357, 0, 0.17], ["Co", "2a", 0.3262, 0, 0.6651], ["Co", "2a", 0.6671, 0, 0.3391], ["Co", "2a", 0.6692, 0, 0.8303]], "relaxed_in": "r²SCAN", "starting_structure": "a calculated one from the Alexandria database"}, "ground_state": {"method": "r²SCAN", "program": "dft", "energy_above_hull_meV_per_atom": 240}, "notes_on_the_results": {"notes": ["By their coarse meshes of k-points, the list's energies can be several meV off.", "The polarisation is averaged over about 0.1 eV, and is negative since it favours the minority spin.", "The crystal's relaxation moved far from the starting structure.", "Another structure of this formula, one from the Materials Project in space group Pm-3m, lies 60 meV per atom below the crystal.", "Spins are opposed in all of the Cr2–Cr3 pairs at 2.42 Å and in none of the Co1–Co2 pairs at 2.42 Å.", "This is the lowest state found from 73 collinear starts. The list's distances and energies, per Cr or Co atom, are from rougher runs with fewer k-points, on one structure close to the final one. With the two compared states relaxed and with the full k-points, this state lies 131 meV per Cr or Co atom below the state that parallel spins led to. Some spins of a parallel start turned over by themselves, so there is no relaxed parallel state to compare with. The list leaves out further states, from +43 up.", "This order ends lower than in the list, after a relaxation that strains the crystal by up to 2.5% and shifts atoms by up to 0.05 Å."]}}